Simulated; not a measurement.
{"formula": "C8H9N3O", "space_group": "P-1", "property": "Bader charges", "method": {"name": "r²SCAN+rVV10, with Bader's analysis of the density", "program": "our DFT code", "known_error": "In our tests on over 100 crystals, our DFT code's and VASP's mean charges of an element differed by 0.01 e in the median, and by about 0.3 e at most, in perchlorates, where our DFT code's match a calculation with all the electrons."}, "notes": ["Sites are numbered by element in the order of the structure's list, and are given only where an element's atoms differ by 0.05 e or more.", "A Bader charge is not an oxidation state: in a salt it's usually smaller, and in an alloy it also counts how the atoms share the space.", "Our own script averages the atoms' charges, and gives any maximum of the density on a bond between two like atoms of a non-metal or metalloid to those atoms.", "The remaining notes are on the crystal's structure and ground state.", "In a crystal of molecules, the gap in r²SCAN+rVV10 was typically 35 to 45% narrower than by G₀W₀ in our tests."], "structure": {"cell": {"a": 6.552, "b": 7.086, "c": 8.64, "alpha": 76.69, "beta": 75.59, "gamma": 81.94}, "sites": [["C", "2i", 0.2009, 0.0562, 0.3087], ["C", "2i", 0.1999, 0.6487, 0.3577], ["C", "2i", 0.2208, 0.9721, 0.1797], ["C", "2i", 0.2431, 0.0851, 0.0169], ["C", "2i", 0.2457, 0.6798, 0.0653], ["C", "2i", 0.2699, 0.9965, 0.8895], ["C", "2i", 0.2957, 0.1128, 0.7295], ["C", "2i", 0.3021, 0.6977, 0.7747], ["H", "2i", 0.1951, 0.4992, 0.3499], ["H", "2i", 0.1879, 0.9752, 0.4322], ["H", "2i", 0.0531, 0.6977, 0.4356], ["H", "2i", 0.155, 0.6392, 0.7781], ["H", "2i", 0.2036, 0.2123, 0.2854], ["H", "2i", 0.2408, 0.2417, 0.9982], ["H", "2i", 0.4269, 0.5797, 0.7833], ["H", "2i", 0.3333, 0.659, 0.4089], ["H", "2i", 0.3494, 0.8014, 0.6609], ["O", "2i", 0.2409, 0.5035, 0.0835], ["N", "2i", 0.2238, 0.77, 0.1946], ["N", "2i", 0.2749, 0.7959, 0.9105], ["N", "2i", 0.3162, 0.2165, 0.6028]], "relaxed_in": "r²SCAN+rVV10", "starting_structure": "a measured one from the Crystallography Open Database"}, "values": {"mean_charges_e": {"C": 0.54, "H": 0.08, "O": -1.25, "N": -1.27}, "charges_of_unlike_sites_e": {"C1": -0.04, "C2": 0.31, "C3": 0.32, "C4": 0.04, "C5": 1.95, "C6": 0.49, "C7": 0.95, "C8": 0.33, "H1": 0.09, "H2": 0.06, "H3": 0.06, "H4": 0.07, "H5": 0.09, "H6": 0.16, "H7": 0.07, "H8": 0.06, "H9": 0.06}, "mean_basin_volumes_Å3": {"C": 8.9, "H": 6.1, "O": 17.1, "N": 14.8}}, "ground_state": {"method": "r²SCAN+rVV10", "program": "our DFT code", "energy_above_hull_meV_per_atom": 243, "magnetic_order": "none"}, "notes_on_the_results": {"notes": ["The remaining notes are on the crystal's structure and ground state.", "Its volume ends 6% smaller than in the measured structure from which it began. The calculation leaves out thermal and zero-point expansion."]}, "run_times": {"this_property": ["Our DFT code, r²SCAN+rVV10 single point with Bader charges (42 atoms, 120 k-points): 26 s on 16 vCPUs (AMD EPYC)."]}}